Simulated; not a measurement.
{"title": "A matched pair for the selective deposition of TaN: TaCl₅, with BuSH as the inhibitor, on W(110) and on SiO₂", "precursor": "TaCl₅ [tantalum pentachloride]", "inhibitor": "BuSH [butanethiol]", "co-reactant": "NH₃ [ammonia]", "series": ["Selective deposition: TaCl₅ [tantalum pentachloride], after BuSH [butanethiol], on two surfaces. The first is each member in turn, and the second is amorphous SiO₂ with 4.1 OH per nm²", "Selective deposition: each precursor, after BuSH [butanethiol], on two surfaces. The first is bare W(110), and the second is amorphous SiO₂ with 4.1 OH per nm²"], "method": "Plane-wave PAW DFT, on periodic slabs. Learned potentials quenched any glass and proposed the poses and paths, and r²SCAN+rVV10 refined the lowest, so it gives the structures, bond lengths and charges. The other functionals' energies are single points on those structures, with hybrids only where the slab has a gap. A lower pose or path may exist, and only a few sorts of first reaction were searched. On a layer those were up to three sorts at what is left of the surface, and one attack on the inhibitor.", "known_errors": "Such calculations failed our test of whether they predict a measured selectivity. A kinetic rule, which we fixed beforehand, turned their energies into a call of growth on one surface, on the other, or with no selectivity. It was right for 22 of 50 published cases (44%), where always saying “no selectivity” is right for 25. Of the 25 selective cases it got 6 and had 3 backwards, and it called 9 of the other 25 selective. Where all the functionals agreed it was right for 19 of 38. On 24 further cases it got 11, as does that same guess. This tests the slabs, the energies and that rule together, and says nothing of any one energy's accuracy. The simpler comparisons of rates that are given here weren't tested themselves, and neither they nor the methods' agreement should be read as a forecast of whether or where a film grows. Each surface is one small, ideal patch, which is taken to stay as it is. A rate is that of the most reactive site that was found, however scarce, so a face with few such sites can seem as reactive as one with many. Steps, grain boundaries, dirt, later reactions, the precursor's decomposition in the gas and the growth of nuclei are left out, so a ratio of first steps' rates isn't a film's selectivity. This method's transition states missed our check against measurements: r²SCAN+rVV10 put 18 of 19, mostly of small molecules on silicon and metals, lower against the gas than experiments do, and was off by 0.38 eV on average (76% of their mean size, or 3.7 decades in a rate at 250 °C), and rev-vdW-DF2 by 0.30 eV (59%). A second check judged r²SCAN+rVV10's mean errors by pass marks that we fixed beforehand. Its measurements are mostly of small molecules, and its desorptions mostly of weakly bound ones, near 200 K. The 55 free-energy barriers to desorption from metals were 22% off, mostly too high, which passes, but is no better than guessing one value for all (rev-vdW-DF2 was 30% off, mostly too low, and misses). Without Au and Ag r²SCAN+rVV10's error is 32%, which would miss. The 31 on bare oxides and graphite were 18% off, which passes (rev-vdW-DF2 was 29% off, and misses). The 20 prefactors of desorption were 1.5 decades off, mostly too high, which only just passes, but is no better than guessing one value for all. The 16 free-energy barriers to a first reaction on metals were 26% off, mostly too low, which misses (rev-vdW-DF2 was 26% off, mostly too low, and misses). The 14 free-energy barriers to a layer's decomposition on metals were 51% off, mostly too high, which misses, and is no better than guessing one value for all (rev-vdW-DF2 was 50% off, and misses). The worst was four times too high, in a perfect layer that left its fragments no free site, and 3 more layers gave no value. The 10 chances that a precursor reacts at a collision were 4.2 decades off, too high in 8, which misses, and is no better than guessing one value for all (rev-vdW-DF2 was 4.0 decades off, too high in 8, and misses). About half of those references are our estimates from the dose that saturates a face, whereas the calculation is for its best site. The 12 chances that H₂ or CH₄ reacts at a collision with a metal were 1.6 decades off, too high in 12, which passes (rev-vdW-DF2 was 1.0 decades off, too high in 10, and passes). The 43 full layers' densities were 27% off, which misses. On metals the outcome was right for 42 of 43 molecules that react on heating, and 18 of 27 that leave whole, which misses. Another 5 of its slowest cases hadn't ended. No rate was checked for a precursor of Mo, Ru or Hf, on a native oxide, or for any precursor on a layer. The SiO₂ slab isn't in its lowest form. The values here count from the slab as it was prepared, unless they say otherwise.", "definitions": "Energies are electronic ones, in eV, with no zero-point term. A binding energy, a top and a reaction energy count from the surface and the molecule apart, and are negative where they lie lower. A reaction's top is its highest saddle, or what stands in for one, and its products may lie higher still. Its barrier is that top above the whole molecule's bound state, as it's given. No barrier was searched between that state and the gas or a path's start, so the desorption barrier is taken as the binding's size. A reaction's values are those of the site where its path was followed, and its product may lie lower at another. A table of the fastest reaction's rates takes each method's own fastest at each temperature. But on a layer each reaction's way in from the gas was followed too, and gives the top where it's the harder step. A layer's loss counts from the intact layer, with any co-reactant apart. It's that of one of the better-held molecules, so a weaker one may go sooner, and the last ones later. A method that has no value for it is given r²SCAN+rVV10's in the fates. Those and the uptakes are a freshly dosed layer's, before any co-reactant. A star marks what is bound to the surface, and ·H a molecule or ligand that has taken up a hydrogen.", "rates": {"about": "Rates are by transition-state theory, from each named method's energies on r²SCAN+rVV10's structures, with a value for each temperature. The spread is the range of the methods' logarithms. rev-vdW-DF2 and optB88-vdW are close kin, so their agreement shows little. Gases are ideal, with their translation, rigid rotation, symmetry number and spin. Calculated vibrations are r²SCAN+rVV10's harmonic ones, of the whole molecule and of the surface's light atoms that it engages. A small imaginary one counts as real, and any under 50 cm⁻¹ is raised to that. Vibrations from the clean face are r²SCAN+rVV10's harmonic ones for the same sort of state without the inhibitor, so they leave out any entropy that crowding takes. Estimated vibrations come from a rule of ours, which turns a gas's rigid motions into soft vibrations and is fitted to calculated ones, so their prefactors are only typical ones. On 919 calculated states, most of them outside that fit, it misses the free energy's thermal part by 12% on average (about 13-fold in a rate at 280 °C), and by far more with bulky ligands, so it's shifted to match a like calculated state where there is one. Every site is taken to cover 0.2 nm², to match the calculated one, to ignore its neighbours and to trap each molecule that strikes it while it's empty. Desorption follows from that by detailed balance. “At once” marks a constant over kT/h, about 10¹³ s⁻¹, where this theory fails and no spread is given. A reaction's rate is how fast an unreacted site is converted for good, if that were its only reaction. A product can fall back until its by-product leaves, or until a further step uses it up, which is assumed to take a second. Only the time that a site spends unreacted is counted, so a rate can exceed that step's. A reaction with no barrier, whose product lies below the bound molecule, is taken straight from the gas, with no wait as that molecule, so its rate is an upper limit. A layer's group that leaves as a molecule counts as lost only once it's in the gas. An H atom that splits off an arriving molecule on a metal is assumed not to return. The rate includes the wait for a molecule, so it can't exceed the collisions, and methods that all reach that limit may still differ on the barrier. Tunnelling, other conformers and a weakly bound molecule's free gliding are left out, so the spread isn't the whole error. These are single steps on an ideal face, and not rates of growth.", "celsius": [250, 400, 550], "pressures_Pa": {"precursor": 10, "inhibitor": 100, "co-reactant": 100}}, "surfaces": {"W(110)": {"is": "bare W(110)", "work_function_eV": {"r²SCAN+rVV10": 4.99}}, "SiO₂": {"is": "amorphous SiO₂ with 4.1 OH per nm²", "note": "This is one patch of 1.5 nm² of one glass, whose sites differ from each other and from other patches'. It has strained small rings, and hollows about 5 Å deep.", "slab's_band_edges_from_the_vacuum_eV": {"r²SCAN+rVV10": {"highest_filled": -8.15, "lowest_empty": -1.93}, "HSE06-D3(BJ)": {"highest_filled": -9.09, "lowest_empty": -1.75}}}}, "precursor_on_the_clean_surfaces": {"W(110)": {"cell": "1.13 nm², 64 atoms before the gas, 3×3 k-points and 510 eV", "whole_molecule": {"held_by": "4 bonds between its Ta and the face's W and 6 bonds between its Cl and the face's W", "shortest_distances_Å": {"its Ta to the face's W": 2.77, "its Cl to the face's W": 2.46}, "its_most_stretched_bond": "Ta–Cl, by 11%", "bader_charge_of_the_bound_molecule_e": -1.32, "binding_energy_eV": {"r²SCAN+rVV10": -4.57, "rev-vdW-DF2": -4.07, "optB88-vdW": -3.92, "spread": "0.65 eV (14%)"}, "vibrations": "calculated", "desorption": {"log10_prefactor_per_second_at_400_C": 17.3, "log10_rate_constant_per_second": {"r²SCAN+rVV10": [-25.4, -15.8, -9.8], "rev-vdW-DF2": [-20.6, -12.1, -6.8], "optB88-vdW": [-19.2, -11.0, -5.9], "spread": [6.2, 4.8, 3.9]}}}, "fastest_reaction_by_r²SCAN+rVV10_at_400_C": {"equation": "TaCl₅ → TaCl₄* + Cl* (one of its paths)", "doubts": ["Some of these results are doubtful; see the notes after them."], "sort": "a reaction in which its Ta–Cl bond parts", "bader_charge_of_the_gas's_atoms_at_its_end_e": -1.48, "vibrations": "calculated", "notes_on_the_results": {"doubts": ["No barrier was found on the path to its product, so its rate is an upper limit.", "Its reaction energy is that of a lower form of the product, to which no way was calculated."]}}, "other_reactions": [{"equation": "TaCl₅ → TaCl₄* + Cl* (one of its paths)", "doubts": ["Some of these results are doubtful; see the notes after them."], "notes_on_the_results": {"doubts": ["At 400 °C its product mostly falls back.", "Another proposed path, which might be lower, came to nothing in DFT."]}}]}, "SiO₂": {"cell": "1.45 nm², 101 atoms before the gas, 1×1 k-points and 540 eV", "whole_molecule": {"held_by": "1 bond between its Ta and the face's O and 1 hydrogen bond between its Cl and the face's H", "shortest_distances_Å": {"its Ta to the face's O": 2.24, "its Cl to the face's H": 2.37}, "its_most_stretched_bond": "Ta–Cl, by 4%", "bader_charge_of_the_bound_molecule_e": -0.05, "binding_energy_eV": {"r²SCAN+rVV10": -1.22, "rev-vdW-DF2": -1.0, "optB88-vdW": -1.18, "HSE06-D3(BJ)": -1.23, "ωB97M-V": -1.25, "spread": "0.25 eV (20%)"}, "vibrations": "calculated", "desorption": {"log10_prefactor_per_second_at_400_C": 17.4, "log10_rate_constant_per_second": {"r²SCAN+rVV10": [6.8, 9.2, 10.6], "rev-vdW-DF2": [8.9, 10.8, 12.0], "optB88-vdW": [7.2, 9.5, 10.9], "HSE06-D3(BJ)": [6.7, 9.1, 10.6], "ωB97M-V": [6.5, 9.0, 10.5], "spread": [2.4, 1.8, 1.5]}}}, "fastest_reaction_by_r²SCAN+rVV10_at_400_C": {"equation": "O–H* + TaCl₅ → O–TaCl₄* + HCl", "doubts": ["Some of these results are doubtful; see the notes after them."], "sort": "exchange of its Cl with the face's O–H", "lengths_at_its_top_Å": {"O–H, parting": 2.29, "H–Cl, forming": 1.29, "Ta–O, forming": 1.92}, "reaction_energy_with_the_by_product_in_the_gas_eV": {"r²SCAN+rVV10": -0.92, "rev-vdW-DF2": -0.73, "optB88-vdW": -0.89, "HSE06-D3(BJ)": -0.94, "ωB97M-V": -1.03, "spread": "0.30 eV (33%)"}, "desorption_barrier_of_the_by_product_eV": {"r²SCAN+rVV10": 0.22, "rev-vdW-DF2": 0.19, "optB88-vdW": 0.23, "HSE06-D3(BJ)": 0.23, "ωB97M-V": 0.19, "spread": "0.04 eV (18%)"}, "vibrations": "calculated", "log10_prefactor_per_second_at_400_C": 15.1, "notes_on_the_results": {"doubts": ["Another proposed path, which might be lower, came to nothing in DFT.", "Its saddle is very loose, or another motion's."]}}}}, "inhibitor_on_the_clean_surfaces": {"W(110)": {"cell": "1.13 nm², 64 atoms before the gas, 3×3 k-points and 510 eV", "whole_molecule": {"held_by": "2 bonds between its S and the face's W", "shortest_distances_Å": {"its S to the face's W": 2.42}, "bader_charge_of_the_bound_molecule_e": -0.22, "binding_energy_eV": {"r²SCAN+rVV10": -2.16, "rev-vdW-DF2": -1.87, "optB88-vdW": -1.83, "spread": "0.33 eV (15%)"}, "vibrations": "calculated", "desorption": {"log10_prefactor_per_second_at_400_C": 18.0, "log10_rate_constant_per_second": {"r²SCAN+rVV10": [-1.8, 2.7, 5.5], "rev-vdW-DF2": [1.1, 4.9, 7.3], "optB88-vdW": [1.5, 5.2, 7.5], "spread": [3.3, 2.5, 2.0]}}}, "fastest_reaction_by_r²SCAN+rVV10_at_400_C": {"equation": "BuSH → SBu* + H*, by S–H scission", "doubts": ["Some of these results are doubtful; see the notes after them."], "sort": "scission of its S–H bond", "bader_charge_of_the_gas's_atoms_at_its_end_e": -1.09, "vibrations": "calculated", "notes_on_the_results": {"doubts": ["No barrier was found on the path to its product, so its rate is an upper limit."]}}, "other_reactions": [{"equation": "BuSH → C₄H₉* + S* + H*, in which further bonds part too", "doubts": ["Some of these results are doubtful; see the notes after them."], "notes_on_the_results": {"doubts": ["Bonds other than its own changed too, and the energies include that.", "A path with a saddle 0.62 eV lower was passed over, for its poorer product or its other stages.", "Its reaction energy is that of a lower form of the product, to which no way was calculated."]}}]}, "SiO₂": {"cell": "1.45 nm², 101 atoms before the gas, 1×1 k-points and 540 eV", "whole_molecule": {"held_by": "2 hydrogen bonds between its S and the face's H", "shortest_distances_Å": {"its S to the face's H": 2.17}, "bader_charge_of_the_bound_molecule_e": 0.09, "binding_energy_eV": {"r²SCAN+rVV10": -0.94, "rev-vdW-DF2": -0.9, "optB88-vdW": -1.14, "HSE06-D3(BJ)": -1.03, "ωB97M-V": -0.94, "spread": "0.24 eV (26%)"}, "vibrations": "calculated", "desorption": {"log10_prefactor_per_second_at_400_C": 17.2, "log10_rate_constant_per_second": {"r²SCAN+rVV10": [9.5, 11.2, 12.3], "rev-vdW-DF2": [9.9, 11.6, 12.6], "optB88-vdW": [7.5, 9.7, 11.1], "HSE06-D3(BJ)": [8.6, 10.6, 11.8], "ωB97M-V": [9.5, 11.3, 12.3], "spread": [2.4, 1.9, 1.5]}}}, "fastest_reaction_by_r²SCAN+rVV10_at_400_C": {"equation": "OH* + BuSH → SBu* + H₂O", "sort": "condensation of its S–H with the face's O–H group", "lengths_at_its_top_Å": {"S–H, parting": 1.68, "Si–O, parting": 1.74, "H–O, forming": 1.16, "Si–S, forming": 2.47}, "desorption_barrier_of_the_by_product_eV": {"r²SCAN+rVV10": 0.2, "rev-vdW-DF2": 0.06, "optB88-vdW": 0.13, "HSE06-D3(BJ)": 0.06, "ωB97M-V": 0.17, "spread": "0.14 eV (70%)"}, "vibrations": "calculated", "log10_prefactor_per_second_at_400_C": 11.9}, "other_reactions": [{"equation": "BuSH → SBu* + H*, by S–H scission, opening one of the face's Si–O bonds", "notes_on_the_results": {"doubts": ["At 400 °C its product mostly falls back.", "A path with a saddle 0.12 eV lower was passed over, for its poorer product or its other stages."]}}]}}, "inhibitor_layers": {"W(110)": {"form": "a layer of C₄H₉S from BuSH, held by S–W bonds (BuSH → C₄H₉S* + ½ H₂)", "molecules_in_the_cell": 9, "molecules_per_nm2": 6.1, "height_Å": 8.1, "bonds_to_the_face": {"S–W": {"for_each_molecule": 2.9, "mean_Å": 2.48}}, "share_of_the_face_hidden_from_above": 0.99, "widest_opening_from_above_Å": 0.4, "widest_opening_with_one_missing_Å": 3.0, "energy_of_adding_the_first_eV": {"r²SCAN+rVV10": -2.84, "rev-vdW-DF2": -2.58, "optB88-vdW": -2.56, "spread": "0.28 eV (10%)"}, "loss_by_heat": {"equation": "C₄H₉S* → C₄H₉* + S*", "doubts": ["Some of these results are doubtful; see the notes after them."], "vibrations": "calculated and estimated", "notes_on_the_results": {"doubts": ["By r²SCAN+rVV10 at 400 °C its product mostly falls back, so its rate of crossing is an upper limit on its decomposing by this path.", "In C₄H₉S* → C₄H₉* + S* nothing was followed to the gas. Its products were reached by no joined path, and may still lie far above their lowest places. So the molecule may decompose nearly as fast as it crosses that top.", "Its reaction energy is that of a lower form of the product, to which no way was calculated.", "The layer is crowded, in that its weakest molecule gains 0.6 eV less than a lone one in r²SCAN+rVV10. Any one molecule's loss can relieve that, so a fast loss may only thin the layer."]}}, "loss_by_NH₃": {"equation": "C₄H₉S* + NH₃ → BuSH + NH₂*", "doubts": ["Some of these results are doubtful; see the notes after them."], "vibrations": "calculated", "notes_on_the_results": {"doubts": ["This is of NH₃'s binding. The face has rearranged under the bound molecule, in that 1 of its W–S bonds parted. The binding includes that, and no barrier to it was searched for.", "The layer is crowded, in that its weakest molecule gains 0.6 eV less than a lone one in r²SCAN+rVV10. Any one molecule's loss can relieve that, so a fast loss may only thin the layer."]}}}, "SiO₂": {"form": "a layer of C₄H₉S from BuSH, held by S–Si bonds, in place of some of the face's OH (BuSH + OH* → C₄H₉S* + H₂O)", "molecules_in_the_cell": 5, "molecules_per_nm2": 3.4, "height_Å": 3.5, "bonds_to_the_face": {"S–Si": {"for_each_molecule": 1.0, "mean_Å": 2.11}}, "share_of_the_face_hidden_from_above": 0.94, "widest_opening_from_above_Å": 1.6, "widest_opening_with_one_missing_Å": 2.4, "face's_protons_left_in_the_cell": {"O–H": 1}, "energy_of_adding_the_first_eV": {"r²SCAN+rVV10": 0.24, "rev-vdW-DF2": 0.19, "optB88-vdW": 0.06, "HSE06-D3(BJ)": 0.06, "ωB97M-V": 0.2, "spread": "0.18 eV (75%)"}, "notes_on_the_results": {"doubts": ["By r²SCAN+rVV10 this form wouldn't be taken up in 100 s at 100 Pa and then stay for a second, between 100 and 300 °C, so the layer may not form.", "At 200 °C, with the inhibitor at 100 Pa and what it gives off at 0.1 Pa, this layer's free energy is about 1.7 eV a cell above that of the clean face, by r²SCAN+rVV10 and a lone molecule's thermal terms. So it would fill only with more of the inhibitor, or less of that gas."]}}}, "precursor_on_a_full_layer": {"W(110)": {"note": "These take the layer as given, though r²SCAN+rVV10 doesn't show it to stay at 250 or 400 or 550 °C.", "cell": "1.48 nm², with 210 atoms in the slab and its layer, 2×2 k-points and a cutoff of 510 eV", "whole_molecule": {"held_by": "no bond or hydrogen bond, going by distances", "shortest_distances_Å": {"its Ta to an inhibitor's H": 2.76}, "height_of_its_Ta_above_the_undisturbed_layer's_highest_heavy_atom_Å": 3.4, "bader_charge_of_the_bound_molecule_e": -0.37, "binding_energy_eV": {"r²SCAN+rVV10": -0.69, "rev-vdW-DF2": -0.6, "optB88-vdW": -0.79, "spread": "0.19 eV (28%)"}, "vibrations": "estimated", "desorption": {"log10_prefactor_per_second_at_400_C": 16.7, "log10_rate_constant_per_second": {"r²SCAN+rVV10": [11.4, 12.6, "at once"], "rev-vdW-DF2": [12.2, "at once", "at once"], "optB88-vdW": [10.4, 11.8, 12.7], "spread": [1.8, null, null]}}}, "other_reactions": [{"equation": "TaCl₅ → TaCl₄* + Cl*", "doubts": ["Its way in between the inhibitors wasn't followed all the way from the gas, and may have a higher point.", "Some of these results are doubtful; see the notes after them."], "r²SCAN+rVV10": {"reaction_energy_eV": 1.57}, "notes_on_the_results": {"doubts": ["At 400 °C its product mostly falls back.", "Its saddle wasn't followed down to the reactants and the products.", "The search moved inhibitors by up to 2.3 Å across the face, and the energies include that. No barrier to those moves was calculated, so the layer may block more than this shows."]}}]}, "SiO₂": "It wasn't calculated, since this layer isn't shown to stay at any of these temperatures, by any of the methods."}, "precursor_on_a_layer_with_one_molecule_missing": {"W(110)": {"note": "These take the layer as given, though r²SCAN+rVV10 doesn't show it to stay at 250 or 400 or 550 °C.", "cell": "1.48 nm², with 196 atoms in the slab and its layer, 2×2 k-points and a cutoff of 510 eV", "doubts": ["Some of these results are doubtful; see the notes after them."], "not_searched": ["The products of a reaction in which its Ta–Cl bond parts didn't keep their bonds as DFT relaxed them."], "whole_molecule": {"held_by": "the charge that it has traded with the surface, with no bond or hydrogen bond, going by distances", "shortest_distances_Å": {"its Cl to an inhibitor's H": 2.84}, "height_of_its_Ta_above_the_undisturbed_layer's_highest_heavy_atom_Å": 1.8, "bader_charge_of_the_bound_molecule_e": -0.46, "binding_energy_eV": {"r²SCAN+rVV10": -1.0, "rev-vdW-DF2": -0.86, "optB88-vdW": -1.12, "spread": "0.26 eV (26%)"}, "vibrations": "estimated", "desorption": {"log10_prefactor_per_second_at_400_C": 16.7, "log10_rate_constant_per_second": {"r²SCAN+rVV10": [8.4, 10.3, 11.4], "rev-vdW-DF2": [9.8, 11.4, 12.3], "optB88-vdW": [7.2, 9.4, 10.7], "spread": [2.6, 2.0, 1.6]}}}, "notes_on_the_results": {"doubts": ["The whole precursor also has a lower state between the inhibitors. In r²SCAN+rVV10 it lies at -1.67 eV from the gas, and a held structure on that way in at +0.05. The rates don't wait in it, and so may be too high where it's cool.", "The bound precursor is partly or wholly an ion, with no bond to the face or the layer. Such ions repel, so this binding holds only for about one to a cell, and doesn't show that they would fill the sites. No hybrid checked that transfer of charge, which semilocal functionals tend to overstate.", "The search met a form of the layer that lies 0.20 eV below the one that it was given, and its energies count from that."]}}, "SiO₂": "It wasn't calculated, since this layer isn't shown to stay at any of these temperatures, by any of the methods."}, "comparison": {"about": "These are calculated steps on ideal slabs, and no forecast of whether or where a film grows, even where the methods agree. A rule that we built on such steps called 22 of 50 published cases of selective deposition rightly (44%), where always saying “no selectivity” gets 25. What follows comes from the same states as the rates above. The precursor's uptake is how often an empty site gains it for at least a second. Where the bound molecule stays that long, every collision is assumed to count, less any that a calculated saddle before that state turns back. Otherwise it's the collisions times the chance of its likeliest reaction that leaves its central atom there. It has a range where a product can fall back or carry that atom off, or where the whole molecule, if it ignored its neighbours, would fill most sites but leaves within a second, as the further step that uses that state up takes a second or no time. Where r²SCAN+rVV10 has a by-product leave within that second, its calculated exit is the further step, and gives no range. By our own criterion the inhibitor stays where a lone molecule takes the layer's form within 100 s at 100 Pa, and then can't return to the gas within a second. A form that loses an H to a metal, or an acidic one to a bare metallic nitride's N or a metal's adsorbed O (whose hop to the metal is assumed), stays instead unless it's over 0.2 eV uphill in free energy, with that H adsorbed or gone as H₂ at 0.1 Pa, and always where we lack the H's energy. The layer is then taken to be complete, unless heat removes one of its molecules, or takes one over the top of a scission on a metal (other than a β hydrogen's), within a second, which may only thin it, and the precursor then has no rate. Nor has it where a form that wouldn't last crosses such a top, or loses one of two fragments other than H, sooner than it returns to the gas. Otherwise, where no form stays the surface is taken to be clean, though a few molecules may still break there, and where only another form does, whose layer wasn't calculated, the precursor has no rate. A layer is full by our own cut-off on what a further molecule gains, and a missing molecule's site is as it was before the inhibitor came. Further bonds, cross-links and reactions of a molecule's leftover ligands are left out, and only a few sorts of loss were searched. A form that has given off a by-product is assumed not to return, though on a hydroxylated oxide it might, by taking a neighbouring OH's proton.", "the_inhibitor's_fate": {"W(110)": {"r²SCAN+rVV10": ["thins or decomposes", "thins or decomposes", "thins or decomposes"], "rev-vdW-DF2": ["thins or decomposes", "thins or decomposes", "thins or decomposes"], "optB88-vdW": ["thins or decomposes", "thins or decomposes", "thins or decomposes"]}, "SiO₂": {"r²SCAN+rVV10": ["reacts too slowly to stay", "reacts too slowly to stay", "reacts too slowly to stay"], "rev-vdW-DF2": ["reacts too slowly to stay", "reacts too slowly to stay", "reacts too slowly to stay"], "optB88-vdW": ["reacts too slowly to stay", "reacts too slowly to stay", "reacts too slowly to stay"], "HSE06-D3(BJ)": ["reacts too slowly to stay", "reacts too slowly to stay", "reacts too slowly to stay"], "ωB97M-V": ["reacts too slowly to stay", "reacts too slowly to stay", "reacts too slowly to stay"]}}, "log10_of_the_precursor's_uptake_on_W(110)_over_that_on_SiO₂": {"without the inhibitor": {"r²SCAN+rVV10": [0.0, 0.2, 0.4], "rev-vdW-DF2": [0.4, 0.8, 1.0], "optB88-vdW": [0.0, 0.1, 0.2], "spread": [0.4, 0.7, 0.8]}}, "at_400_C": {"without the inhibitor": "By r²SCAN+rVV10, on W(110) the precursor binds by 4.6 eV and stays, and is assumed to be taken up at every collision, which is an upper limit, as any barrier on its way in is left out. On SiO₂ the precursor is taken up by reacting (O–H* + TaCl₅ → O–TaCl₄* + HCl), at about 10^4 s⁻¹. Its calculated uptake is within tenfold on the two by all 3 methods. It's over 1 s⁻¹ on both by all 3 methods."}}, "run_times": {"about": "Measured hours of all the calculations that this pair draws on, most of which other records share. A card is a GPU.", "programs": ["dft", "dft", "PET-MAD-S 1.6.0", "simple-dftd3 1.7"], "r²SCAN+rVV10": {"core_hours": 1650.8}, "rev-vdW-DF2": {"core_hours": 245.12}, "optB88-vdW": {"core_hours": 248.72}, "HSE06-D3(BJ)": {"core_hours": 5.39, "card_hours": 0.09}, "ωB97M-V": {"core_hours": 13.38, "card_hours": 0.16}, "searches, and other runs": {"core_hours": 582.11, "card_hours": 0.23}}}